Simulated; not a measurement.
{"formula": "CsCeTe4", "space_group": "P4/nbm", "property": "magnetic ground state among collinear orders", "method": {"name": "r²SCAN+rVV10", "program": "dft", "known_error": "On compounds of Ce, Yb and the actinides in our tests, it told rightly whether a magnet has a net moment or is an antiferromagnet in 29 of 41, and gave moments to 30 of 43 that have no magnetic order. Its competing phases and elements may have used any of our builds. Put on one zero, their energies agreed within 0.13 meV per atom in nine of ten, but about one magnetic run in fifty ended in another state."}, "notes": ["The moments are spins alone, and a site's is that within a sphere whose radius is about 0.4 of its atom's shortest bond.", "The values with spin–orbit coupling rest on a further run, with no atom moved and the spins started along c. All the others leave it out. A small change in Ce's spin doesn't show that the coupling matters little.", "r²SCAN leaves the 4f electron of trivalent Ce at the Fermi level, which can make an insulator a metal. A partly filled 4f shell has several states in r²SCAN, and a calculation can end in one that is up to 0.1 eV per atom above the lowest.", "Beside the open 4f shell of trivalent Ce, Eu or Yb, the gap in r²SCAN+rVV10 usually opens at the 4f levels, and was 4 to 8 times too narrow in our tests on five oxides.", "The moment on Ce is the spin alone, without the orbital moment, which opposes the spin and is usually larger."], "caution": "Some of these results are doubtful; see the notes after them.", "values": {"magnetic_order": "ferromagnetic", "kind_of_order_is_decided_in_this_method": false, "net_moment_μB_per_formula_unit": 1.0, "magnetisation_T": 0.05, "site_moments_μB": {"Ce": 0.98}, "with_spin_orbit": {"sizes_of_spin_moments_μB": {"Ce": 0.97}, "net_spin_moment_μB_per_formula_unit": 0.99}, "without_it_on_the_same_k_points": {"sizes_of_spin_moments_μB": {"Ce": 0.98}, "net_spin_moment_μB_per_formula_unit": 1.0}, "list_of_orders": [{"order": "spins opposed in half of the Ce–Ce pairs at 4.94 Å, all at 6.98 Å and all at 9.48 Å", "energy_meV_per_magnetic_atom": -1.5}, {"order": "spins opposed in half of the Ce–Ce pairs at 4.94 Å, all at 6.98 Å and none at 9.48 Å", "energy_meV_per_magnetic_atom": -1.5}, {"order": "spins opposed in half of the Ce–Ce pairs at 4.94 Å, half at 6.98 Å and all at 9.48 Å", "energy_meV_per_magnetic_atom": -0.6}, {"order": "spins opposed in all of the Ce–Ce pairs at 4.94 Å, none at 6.98 Å and all at 9.48 Å", "energy_meV_per_magnetic_atom": -0.5}, {"order": "parallel spins", "energy_meV_per_magnetic_atom": 0}]}, "structure": {"origin_choice": 2, "cell": {"a": 6.982, "c": 9.48}, "sites": [["Cs", "2a", 0.25, 0.25, 0], ["Ce", "2b", 0.25, 0.25, 0.5], ["Te", "8m", 0.1085, 0.8915, 0.3003]], "relaxed_in": "r²SCAN+rVV10", "starting_structure": "a calculated one from the Open Quantum Materials Database"}, "ground_state": {"method": "r²SCAN+rVV10", "program": "dft", "energy_above_hull_meV_per_atom": 3}, "notes_on_the_results": {"notes": ["By their coarse meshes of k-points, the list's energies can be several meV off.", "The magnetic order is undecided, since the states that were compared may fill their orbitals differently. The values are for the one that ends lowest.", "This is the lowest state found from ten collinear starts. The list's distances and energies, per Ce, are from rougher runs with fewer k-points, on the structure relaxed from parallel spins. With the two compared states relaxed and with the full k-points, the best other state lies 134 meV per Ce higher. The list leaves out further states, from −0.5 up.", "In our runs on such 4f spins, the parallel order and the best opposed one mostly lie within a few meV, so a difference this large probably comes from another filling of the 4f orbitals. So the order is in doubt."]}}